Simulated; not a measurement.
{"subject": "GaSb with Si on 6.25% of the Ga sites (1.1×10²¹ cm⁻³)", "series": ["Dopants on 6.25% of the Ga sites of GaSb (1.1×10²¹ cm⁻³)", "Si on Ga in GaSb"], "host": {"name": "GaSb", "space_group": "F-43m", "conventional_vectors_ang": {"a": [0.0, 0.0, -6.105], "b": [0.0, 6.105, 0.0], "c": [6.105, 0.0, 0.0]}, "about": "Its lattice was relaxed beforehand in our DFT code, with r²SCAN+rVV10.", "conduction_edge_at": "Γ", "valence_edge_at": "Γ"}, "cell": {"about": "One neutral dopant in a periodic cell with the undoped lattice, so the dopants form an ordered array, all of them substitutional, with no pairs, clusters or compensating defects. It doesn't show whether so much can be dissolved, or how much of it would be active in a real sample. In particular, one neutral dopant can't form a negative DX centre by taking another's electron.", "formula": "Ga15Sb16Si", "nearest_dopants_apart_ang": 10.6, "vectors_ang": [[-6.105, 6.105, 6.105], [6.105, -6.105, 6.105], [6.105, 6.105, -6.105]]}, "structure": {"method": "r²SCAN in VASP 6.6.1 (our patched build), on a k-mesh of 3×3×3, through Γ, with our own optimiser. PBEsol first relaxed 6 starts with no symmetry in a cell of 64 atoms: the dopant on its site, with its neighbours moved out or in, with a bond broken in either of two ways, and shaken. r²SCAN then relaxed the lowest few there, each with the symmetry that it nearly had, and the best once more with no symmetry and a bond stretched. The lowest, and up to three others that might be lower at this concentration, were then relaxed in this cell. A form with less symmetry is taken only if it's lower by about 0.03 eV. In r²SCAN, a dopant whose valence differs from the replaced atom's began with a moment, and unless one is given lost it, or was lower without it. A hybrid's own relaxation, which wasn't run, might trap a carrier that this leaves free.", "site": "Ga site, beside 4 Sb", "point_group": "-43m", "keeps_the_site's_symmetry": true, "dopant's_move_ang": 0.0, "bonds_ang": ["Sb 2.625", "Sb 2.625", "Sb 2.625", "Sb 2.625"], "the_replaced_atom's_bonds_ang": ["Sb 2.643", "Sb 2.643", "Sb 2.643", "Sb 2.643"], "atoms_near_the_dopant_ang": ["Si 0.000 0.000 0.000", "Sb 1.516 -1.516 -1.516", "Sb -1.515 -1.515 1.515", "Sb -1.515 1.515 -1.515", "Sb 1.516 1.516 1.516"]}, "lattice_strain": {"method": "r²SCAN in VASP 6.6.1 (our patched build): the doped cell's stress, less the undoped cell's and corrected for the plane waves' cutoff and the forces left on its atoms, over the host's stiffness. This is the strain that would free the cell, to first order, averaged over the dopant's orientations. It includes the free carriers' own effect. The bands below are at the undoped lattice, and the gap's further change is the undoped host's under this strain, in r²SCAN.", "known_error": "Against measured lattices, for 17 dopants in Si, Ge, diamond, GaAs, GaSb and two oxides, the median error in the strain over the dopants' density was 0.25 Å³, or 9%, with every sign right, which passed our check. In those oxides, Nb's in SrTiO₃ was 1% too large, and Sn's in In₂O₃ 37% too small. It has no layered host. ", "mean_linear_strain_percent": 0.184, "linear_strain_over_the_dopants'_density_ang3": 1.68, "gap's_further_change_eV": -0.042}, "bands": {"method": "Each method is a self-consistent run in VASP 6.6.1 (our patched build) on the structure above, with a Gaussian smearing of 0.08 eV and no spin–orbit coupling. Our own script unfolds its orbitals by projecting them on the host's Bloch states. A doped cell's band edge is where most of the weight of the host's edge state has gone, so the dopant's own states may lie in the gap beyond it. Where the dopant splits degenerate states, an edge or valley is the mean of those that fold onto one k-point of the cell. Changes are from the same cell with no dopant, and an edge's own shift is against the mean potential at the cores of the host's atoms beyond the dopant's neighbours. A share on an atom is that of the weight within all the atoms' spheres. Carriers count as free where over half of their orbital (or 35%, if that gives a whole number of them) lies on the host's few states nearest the edge, or nearly all on its nearest dozen, and the edge itself holds some. Two filled orbitals that share one such state evenly count as one. The plane waves reach 430 eV, with the PAW files Ga_d_GW, Sb_GW and Si_GW. The undoped host's Fermi surface for that many carriers comes from fine k-meshes of its primitive cell, in the same method, at 0 K, and gives the rigid bands' values. The unfolded band's shift and slope at 4 pairs of k-points then give the values with the dopant, and those with the same carriers in a uniform background in its place. Those points lie away from the array's Bragg planes, on HSE06's surface for the nearest of 0.5, 1, 2 or 3 carriers in the cell. An ordered array also slows an orbital just by mixing in the host's states that it folds nearby, as a random alloy wouldn't. So the slope is divided by that which the same mixture of up to 14 of the nearest would have in the rigid bands. The Fermi level and the edges keep the array's repulsion between those states, except among nearly level ones, whose mean is taken. The optical mass is ne²/ε₀ωp², with ωp unscreened, so a measured plasma edge lies lower by about √ε∞. It has no enhancement by phonons. None of these functionals has the carriers' dynamical screening, which narrows a real doped crystal's gap, and only the hybrid has part of their exchange. The absorption edge is the lowest vertical transition that the carriers don't block, whether or not it's allowed, with no excitons or band tails. The band that holds no carriers is taken to shift as its edge does. The array folds host states near the conduction edge onto each other, and the dopant's self-consistent potential mixes them. The scattering potential is the root-mean-square matrix element between those that first become nearly level, about 0.17 eV from the edge and 1.03 Å⁻¹ apart, times the cell's volume. Where a second band is nearly level at the same wavevector, the mean includes the element with it too, which may be zero by symmetry. In the Born approximation the rate of scattering between them goes as its square. It isn't a mobility, and says nothing of scattering between other states. It's left out where the dopant mixes them strongly with further levels.", "known_error": "The masses missed our check against measured plasma energies: for 10 pairs of host and dopant, HSE06's median error was 32%, and the meta-GGAs' 19 to 34%. In HSE06, Mo in In₂O₃ got no mass, and counts as a miss. P in Ge was within 1%, Sn in In₂O₃ about 10% too light, C in GaAs 45% too heavy, and Nb in SrTiO₃ 65% too light. Two labs' masses for Al in ZnO themselves differ by a factor of 1.8. The rise of the absorption edge, or of the Fermi level over the valence edge, missed our check: for 10 donors in oxides and GaN, HSE06's was always above the measured one, by a median of 0.24 eV, or 82%, and the meta-GGAs' by 0.23 to 0.29 eV. It had the right order in 39 of the 41 pairs of one lab's samples that differ by over 0.05 eV. The gap's narrowing by carriers missed our check: for Si in β-Ga₂O₃ and Zn in GaAs, HSE06 gave only about 12% of that inferred from measurements, and the meta-GGAs about 5%. In our tests on F in ZnO and Al in Si, a cutoff of 620 eV with finer grids moved the meta-GGAs' change of gap, Fermi level and mass by at most 1%. For Al in 54 atoms of Si, a finer k-mesh moved HSE06's by 3%, 1% and under 1%. The array's shape matters. For 147 dopants in two shapes of cell, scaled to one concentration, r²SCAN's change of gap differed by a median of 0.012 eV (28% of it), and for one in ten by over 0.04 eV, or more than its own size. Between two shapes of cell, for 120 donors and acceptors in r²SCAN, the dopant's effect on the Fermi level differed by a median of 0.006 eV (2% of its depth), and for one in ten by over 0.04 eV (9%). Its effect on the mass differed by under 4% of the mass for nine in ten. ", "HSE06, a screened hybrid": {"k_mesh": "2×2×2, shifted off Γ", "spin": "It was run without spin.", "outcome": "Each dopant gives 1 free electron to the host's conduction band, or 1.1×10²¹ cm⁻³.", "undoped_gap_eV": 0.838, "gap_change_eV": -0.128, "conduction_edge": {"shift_eV": -0.21, "weight_kept_percent": 90, "on_the_dopant_percent": 5.5}, "valence_edge": {"shift_eV": -0.082, "weight_kept_percent": 98, "on_the_dopant_percent": 0.7}, "next_valleys": [{"band": "conduction", "at": "L", "from_the_edge_when_undoped_eV": 0.178, "change_eV": 0.065}, {"band": "conduction", "at": "0.81 of the way from Γ to X", "from_the_edge_when_undoped_eV": 0.527, "change_eV": 0.071}], "free_electrons": {"with_the_dopant": {"fermi_level_above_the_conduction_edge_eV": 0.669, "fermi_level_above_the_valence_edge_eV": 1.379, "absorption_edge's_rise_eV": 0.574, "optical_mass_in_electron_masses": 0.201, "unscreened_plasma_energy_eV": 2.74}, "undoped_in_a_uniform_background": {"gap_change_eV": -0.01, "fermi_level_above_the_conduction_edge_eV": 0.612, "absorption_edge's_rise_eV": 0.635, "optical_mass_in_electron_masses": 0.199, "unscreened_plasma_energy_eV": 2.76}, "undoped_with_rigid_bands": {"fermi_level_above_the_conduction_edge_eV": 0.633, "absorption_edge's_rise_eV": 0.666, "optical_mass_in_electron_masses": 0.201, "unscreened_plasma_energy_eV": 2.74, "states_at_the_fermi_level_per_eV_cm3": 6.3e+21}}, "band_at_the_fermi_surface": {"slope_over_the_undoped_band's": 1.0, "at_each_pair_of_k_points": [0.99, 1.0, 1.0, 1.0], "with_only_the_seven_nearest_put_down_to_the_array": 0.97, "with_the_array's_own_slowing": 0.89, "weight_kept_percent": 85, "on_the_dopant_percent": 7.1, "mostly_in_its_shell": "s", "on_the_replaced_atom_when_undoped_percent": 2.9}, "scattering_potential_for_electrons_eV_ang3": 58.0}, "r²SCAN, a meta-GGA": {"k_mesh": "6×6×6, shifted off Γ", "spin": "It was run without spin.", "outcome": "Each dopant gives 1 free electron to the host's conduction band, or 1.1×10²¹ cm⁻³.", "gap_change_eV": -0.084, "conduction_edge": {"shift_eV": -0.181, "weight_kept_percent": 93, "on_the_dopant_percent": 5.0}, "valence_edge": {"shift_eV": -0.098, "weight_kept_percent": 98, "on_the_dopant_percent": 0.7}, "next_valleys": [{"band": "conduction", "at": "L", "from_the_edge_when_undoped_eV": 0.195, "change_eV": 0.039}, {"band": "conduction", "at": "0.81 of the way from Γ to X", "from_the_edge_when_undoped_eV": 0.559, "change_eV": 0.046}], "free_electrons": {"with_the_dopant": {"fermi_level_above_the_conduction_edge_eV": 0.68, "fermi_level_above_the_valence_edge_eV": 1.101, "absorption_edge's_rise_eV": 0.628, "optical_mass_in_electron_masses": 0.205, "unscreened_plasma_energy_eV": 2.72}, "undoped_in_a_uniform_background": {"gap_change_eV": 0.0, "fermi_level_above_the_conduction_edge_eV": 0.645, "absorption_edge's_rise_eV": 0.677, "optical_mass_in_electron_masses": 0.202, "unscreened_plasma_energy_eV": 2.74}, "undoped_with_rigid_bands": {"fermi_level_above_the_conduction_edge_eV": 0.659, "absorption_edge's_rise_eV": 0.691, "optical_mass_in_electron_masses": 0.203, "unscreened_plasma_energy_eV": 2.73, "states_at_the_fermi_level_per_eV_cm3": 6.5e+21}, "rigid_bands'_change_with_spin_orbit_coupling": {"fermi_level's_depth_eV": -0.006, "optical_mass_percent": 2}}, "band_at_the_fermi_surface": {"slope_over_the_undoped_band's": 0.99, "at_each_pair_of_k_points": [0.98, 0.99, 0.99, 0.99], "with_only_the_seven_nearest_put_down_to_the_array": 0.97, "with_the_array's_own_slowing": 0.92, "weight_kept_percent": 89, "on_the_dopant_percent": 6.1, "mostly_in_its_shell": "s", "on_the_replaced_atom_when_undoped_percent": 2.9}, "scattering_potential_for_electrons_eV_ang3": 47.0}, "TASK, a meta-GGA made for band gaps": {"k_mesh": "6×6×6, shifted off Γ", "spin": "It was run without spin.", "outcome": "Each dopant gives 1 free electron to the host's conduction band, or 1.1×10²¹ cm⁻³.", "gap_change_eV": -0.08, "conduction_edge": {"shift_eV": -0.18, "weight_kept_percent": 94, "on_the_dopant_percent": 4.8}, "valence_edge": {"shift_eV": -0.1, "weight_kept_percent": 98, "on_the_dopant_percent": 0.7}, "next_valleys": [{"band": "conduction", "at": "L", "from_the_edge_when_undoped_eV": 0.225, "change_eV": 0.021}, {"band": "conduction", "at": "0.81 of the way from Γ to X", "from_the_edge_when_undoped_eV": 0.683, "change_eV": 0.02}], "free_electrons": {"with_the_dopant": {"fermi_level_above_the_conduction_edge_eV": 0.701, "fermi_level_above_the_valence_edge_eV": 1.511, "absorption_edge's_rise_eV": 0.673, "optical_mass_in_electron_masses": 0.204, "unscreened_plasma_energy_eV": 2.73}, "undoped_in_a_uniform_background": {"gap_change_eV": -0.012, "fermi_level_above_the_conduction_edge_eV": 0.682, "absorption_edge's_rise_eV": 0.721, "optical_mass_in_electron_masses": 0.201, "unscreened_plasma_energy_eV": 2.75}, "undoped_with_rigid_bands": {"fermi_level_above_the_conduction_edge_eV": 0.7, "absorption_edge's_rise_eV": 0.751, "optical_mass_in_electron_masses": 0.202, "unscreened_plasma_energy_eV": 2.74, "states_at_the_fermi_level_per_eV_cm3": 5.5e+21}}, "band_at_the_fermi_surface": {"slope_over_the_undoped_band's": 0.99, "at_each_pair_of_k_points": [0.97, 1.0, 1.0, 1.0], "with_only_the_seven_nearest_put_down_to_the_array": 0.98, "with_the_array's_own_slowing": 0.93, "weight_kept_percent": 88, "on_the_dopant_percent": 6.2, "mostly_in_its_shell": "s", "on_the_replaced_atom_when_undoped_percent": 2.9}, "scattering_potential_for_electrons_eV_ang3": 43.0}, "LAK, a meta-GGA made for gaps and bonding": {"k_mesh": "6×6×6, shifted off Γ", "spin": "It was run without spin.", "outcome": "Each dopant gives 1 free electron to the host's conduction band, or 1.1×10²¹ cm⁻³.", "gap_change_eV": -0.095, "conduction_edge": {"shift_eV": -0.194, "weight_kept_percent": 91, "on_the_dopant_percent": 5.2}, "valence_edge": {"shift_eV": -0.099, "weight_kept_percent": 98, "on_the_dopant_percent": 0.7}, "next_valleys": [{"band": "conduction", "at": "L", "from_the_edge_when_undoped_eV": 0.132, "change_eV": 0.047}, {"band": "conduction", "at": "0.81 of the way from Γ to X", "from_the_edge_when_undoped_eV": 0.467, "change_eV": 0.059}], "free_electrons": {"with_the_dopant": {"fermi_level_above_the_conduction_edge_eV": 0.6, "fermi_level_above_the_valence_edge_eV": 1.258, "absorption_edge's_rise_eV": 0.536, "optical_mass_in_electron_masses": 0.212, "unscreened_plasma_energy_eV": 2.67}, "undoped_in_a_uniform_background": {"gap_change_eV": -0.008, "fermi_level_above_the_conduction_edge_eV": 0.566, "absorption_edge's_rise_eV": 0.588, "optical_mass_in_electron_masses": 0.209, "unscreened_plasma_energy_eV": 2.69}, "undoped_with_rigid_bands": {"fermi_level_above_the_conduction_edge_eV": 0.571, "absorption_edge's_rise_eV": 0.602, "optical_mass_in_electron_masses": 0.21, "unscreened_plasma_energy_eV": 2.69, "states_at_the_fermi_level_per_eV_cm3": 6.7e+21}}, "band_at_the_fermi_surface": {"slope_over_the_undoped_band's": 0.99, "at_each_pair_of_k_points": [0.97, 0.99, 0.99, 0.99], "with_only_the_seven_nearest_put_down_to_the_array": 0.97, "with_the_array's_own_slowing": 0.91, "weight_kept_percent": 88, "on_the_dopant_percent": 6.2, "mostly_in_its_shell": "s", "on_the_replaced_atom_when_undoped_percent": 2.9}, "scattering_potential_for_electrons_eV_ang3": 47.0}}, "run_times": ["PBEsol relaxation of a doped cell in VASP, 6 runs (64 atoms): 106 to 283 s each on 16 vCPUs (AMD EPYC, Intel Xeon).", "r²SCAN relaxation of a doped cell in VASP, 2 runs (64 atoms): 1,513 to 5,632 s each on 32 vCPUs (AMD EPYC, Intel Xeon).", "r²SCAN relaxation of a doped cell in VASP (32 atoms): 665 s on 16 vCPUs (AMD EPYC).", "r²SCAN bands of the doped cell in VASP (32 atoms): 330 s on 32 vCPUs (AMD EPYC).", "r²SCAN stress of the doped cell in VASP (32 atoms): 504 s on 16 vCPUs (AMD EPYC).", "r²SCAN stress of the undoped cell in VASP (32 atoms): 718 s on 16 vCPUs (AMD EPYC).", "r²SCAN bands of the undoped cell in VASP (32 atoms): 610 s on 32 vCPUs (Intel Xeon).", "r²SCAN bands of the undoped cell with carriers in a uniform background in VASP (32 atoms): 526 s on 32 vCPUs (AMD EPYC).", "TASK bands of the doped cell in VASP (32 atoms): 800 s on 32 vCPUs (AMD EPYC).", "TASK bands of the undoped cell in VASP (32 atoms): 464 s on 32 vCPUs (AMD EPYC).", "TASK bands of the undoped cell with carriers in a uniform background in VASP (32 atoms): 580 s on 32 vCPUs (Intel Xeon).", "LAK bands of the doped cell in VASP (32 atoms): 670 s on 32 vCPUs (AMD EPYC).", "LAK bands of the undoped cell in VASP (32 atoms): 427 s on 32 vCPUs (AMD EPYC).", "LAK bands of the undoped cell with carriers in a uniform background in VASP (32 atoms): 552 s on 32 vCPUs (Intel Xeon).", "HSE06 bands of the doped cell in VASP (32 atoms): 3,073 s on 32 vCPUs (Intel Xeon).", "HSE06 bands of the undoped cell in VASP (32 atoms): 2,069 s on 32 vCPUs (Intel Xeon).", "HSE06 bands of the undoped cell with carriers in a uniform background in VASP (32 atoms): 2,359 s on 32 vCPUs (Intel Xeon)."]}